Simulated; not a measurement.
{"formula": "NaLa(CO3)2", "space_group": "Pmc2_1", "property": "relaxed structure and formation energy", "method": {"name": "r²SCAN", "program": "dft", "known_error": "On oxides and halides in our tests, it missed measured formation enthalpies by 0.07 eV per atom and volumes by 1% on average. Its competing phases and elements may have used any of our builds. Put on one zero, their energies agreed within 0.13 meV per atom in nine of ten, but about one magnetic run in fifty ended in another state."}, "notes": ["A learned potential took the relaxation's first steps, and DFT finished it. No distortion of lower symmetry was looked for, except any that an order of spins or orbitals brings, so the crystal may be unstable against one.", "The hull is built from a list of measured and predicted phases of these elements, in the same method. Most of those were relaxed by a learned potential and then loosely by DFT, which in a few left the potential's cell as it was.", "A label such as C1 counts that element's sites, in the structure's order.", "Our list of phases has no other structure of this formula, so none was compared.", "The gap in r²SCAN is typically 20 to 30% too narrow, by our tests."], "structure": {"cell": {"a": 5.171, "b": 6.439, "c": 7.188}, "sites": [["Na", "2a", 0, 0.0231, 0], ["La", "2b", 0.5, 0.365, 0.2986], ["C", "2a", 0, 0.4675, 0.969], ["C", "2b", 0.5, 0.0863, 0.7161], ["O", "2a", 0, 0.3557, 0.3866], ["O", "2b", 0.5, 0.2673, 0.6385], ["O", "4c", 0.2174, 0.3788, 0.0049], ["O", "4c", 0.288, 0.0081, 0.2527]], "relaxed_in": "r²SCAN", "before_relaxation": {"source": "a calculated one from the Materials Project", "space_group": "Pmc2_1", "cell": {"a": 5.216, "b": 6.504, "c": 7.284}, "sites": [["Na", "2a", 0, 0.0173, 0], ["La", "2b", 0.5, 0.3677, 0.3004], ["C", "2a", 0, 0.4661, 0.9715], ["C", "2b", 0.5, 0.0813, 0.7149], ["O", "2a", 0, 0.359, 0.3863], ["O", "2b", 0.5, 0.2623, 0.6372], ["O", "4c", 0.2181, 0.3788, 0.0083], ["O", "4c", 0.2882, 0.0136, 0.2518]]}}, "values": {"formation_energy_eV_per_atom": -2.315, "energy_above_hull_meV_per_atom": 0, "cohesive_energy_eV_per_atom": 6.04, "band_gap_eV": 4.75, "gap_is_direct": false, "least_direct_gap_eV": 4.78, "density_g_per_cm3": 3.91, "volume_Å3_per_atom": 11.97, "magnetic_order": "none", "dimensions_of_bonding": 3, "is_polar": true, "nearest_neighbours_Å": {"C–O": 1.28, "Na–O": 2.33, "La–O": 2.52}, "neighbours": {"Na": "7 O at 2.33 to 2.57 Å", "La": "10 O at 2.52 to 2.66 Å", "C1 and C2": "3 O at 1.28 to 1.29 Å", "O1 and O3": "1 C at 1.28 to 1.29 Å, 1 Na at 2.55 to 2.57 Å and 2 La at 2.57 to 2.66 Å", "O2": "1 C at 1.29 Å and 2 La at 2.52 and 2.63 Å", "O4": "1 C at 1.28 Å, 2 Na at 2.33 and 2.35 Å and 1 La at 2.57 Å"}, "shortest_distances_of_other_pairs_Å": {"Na–C": 2.87, "La–C": 2.97, "Na–Na": 3.61, "Na–La": 3.88, "La–La": 3.99}, "lowest_mixture_of_other_formulas": [{"formula": "La2(CO3)3", "space_group": "I2_13", "share_of_atoms": 0.7, "formation_energy_eV_per_atom": -2.454, "structure_is_from": "our own calculations"}, {"formula": "Na2CO3", "space_group": "C2/m", "share_of_atoms": 0.3, "formation_energy_eV_per_atom": -1.875, "structure_is_from": "the Materials Project"}], "energy_above_that_mixture_meV_per_atom": -35}, "notes_on_the_results": {"notes": ["Through its 7 O, Na shares edges with 2 Na, 4 La and 1 C, and corners with 2 La and 5 C. Through its 10 O, La shares faces with 2 La, edges with 4 Na and 3 C, and corners with 2 Na, 2 La and 4 C. Through its 3 O, C1 shares edges with 1 Na and 2 La, and corners with 1 Na and 2 La. Through its 3 O, C2 shares an edge with 1 La, and corners with 4 Na and 2 La.", "The formation energy is relative to bcc Na, double hcp La, graphite and O₂ molecules.", "The relaxed crystal is itself among the listed phases, one from the Materials Project, and the Materials Project or the COD lists a sample in its space group.", "No moments survive from a start with parallel spins.", "The band gap is indirect, from the zone-boundary point k = (0, 0.5, 0) to Γ. The least direct gap lies at the zone-boundary point k = (0, 0.5, 0). Here k is in the reciprocal axes of the conventional cell."]}, "run_times": {"relaxation_and_ground_state": ["r²SCAN single point, 2 runs (20 atoms): 19 s (48 k-points, spin-polarised) and 21 s (160 k-points) on 4 vCPUs (AMD EPYC).", "r²SCAN relaxation (20 atoms, 48 k-points, 6 steps): 9 s on 16 vCPUs (AMD EPYC).", "r²SCAN single point with band energies (20 atoms, 48 k-points, bands at 72 k-points): 13 s on 16 vCPUs (AMD EPYC).", "r²SCAN single point with band energies, 2 runs (20 atoms, 48 k-points): 12 s (bands at 16 k-points) and 12 s (bands at 7 k-points) on 4 vCPUs (AMD EPYC).", "Together these used 10 vCPU-minutes."]}}